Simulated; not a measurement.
{"formula": "Zr6NiAl2", "space_group": "P-62m", "property": "surface energy and work function", "of": {"face": "(1 1 -2 0)", "terminations": ["Zr, with 2 Zr at 0.41 Å beneath it as cut", "2 Zr, with NiAl2 at 1.00 Å beneath it as cut"]}, "method": {"name": "r²SCAN on a slab", "program": "dft", "known_error": "In our r²SCAN tests, work functions were 0.2 eV too low on average and up to 0.7 (37 faces of 16 crystals), and five elements' mean surface energies within 21% of measurement; compounds' are untested."}, "notes": ["The slab has no spin, so any moment that Ni would take up at the face is left out.", "The surface stress is rough: in our test on one face of a metal, it went from 0.8 to 1.9 N/m with the mesh and the thickness.", "The cut breaks 21.7 Zr–Zr (3.21 to 3.26 Å), 17.3 Zr–Al (2.94 to 3.01 Å) and 2.2 Zr–Ni (3.19 Å) bonds per nm², for the two new faces together.", "The slab's two sides differ, so its energy and stress are their means, and any pair of numbers is in the order of the terminations.", "The slab is bare and stoichiometric. A learned potential (PET-OMat) chose its cut and starting positions, from which r²SCAN relaxed it, with its middle held. A reconstruction may have been missed, and no other thickness was tried."], "values": {"mean_surface_energy_J_per_m2": 1.82, "work_function_eV": [3.77, 3.49], "mean_tensile_surface_stress_averaged_over_directions_N_per_m": 1.2, "outer_atoms_move_out_from_slab_middle_A": [{"Zr": -0.1}, {"Zr": -0.18}]}, "structure": {"cell": {"a": 7.92, "c": 3.363}, "sites": [["Zr", "3f", 0.4023, 0, 0], ["Zr", "3g", 0.7471, 0, 0.5], ["Ni", "1a", 0, 0, 0], ["Al", "2d", "1/3", "2/3", 0.5]], "relaxed_in": "r²SCAN", "starting_structure": "a calculated one from the Materials Project", "slab": {"atoms": 27, "thickness_A": 11.9, "surface_cell": {"a": 3.36, "b": 13.72, "gamma": 90.0}}}, "ground_state": {"method": "r²SCAN", "program": "dft", "energy_above_hull_meV_per_atom": 6, "magnetic_order": "none"}, "run_times": {"this_property": ["The learned potential PET-OMat, first guess at the structure, which DFT may not use (9 atoms): 7 s on 4 vCPUs (Intel Xeon).", "The learned potential PET-OMat, screening and relaxations of candidate slabs, 3 runs (at most 112 atoms): from 31 s (1 face) to 2.6 min (8 faces) on 16 vCPUs, summing to 3.8 min.", "r²SCAN relaxation in a fixed cell, 3 runs (cell with vacuum, 6 steps): from 38 s (36 atoms, 25 k-points) to 1.8 min (27 atoms, 33 k-points) on 16 vCPUs (Intel Xeon), summing to 3.1 min.", "r²SCAN single point, 3 runs (cell with vacuum): from 26 s (36 atoms, 49 k-points) to 2.3 min (27 atoms, 68 k-points) on 16 vCPUs, summing to 3.5 min.", "r²SCAN single point, 3 runs (9 atoms): from 50 s (980 k-points) to 2.4 min (1,190 k-points) on 4 vCPUs (Intel Xeon), summing to 5.5 min.", "Together these used 3.1 vCPU-hours.", "These runs were for 3 cuts of its faces together."]}}